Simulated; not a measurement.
{"material": "amorphous Er₂Ti₂O₇ on GaN", "family": "amorphous insulators on GaN and silicon carbide", "design": {"channel": "GaN", "host": "Ti", "guest": "Er", "share": 0.5, "nitrogen": 0}, "what": "one periodic stack of amorphous Er₂Ti₂O₇ and GaN(0001), with two interfaces", "formula": "Er20Ga120Ti20H18N120O79", "method": "Quenched from the melt with the learned potential PET-MAD, and partly relaxed in r²SCAN (our DFT code) with the channel's inner planes held. The barriers use this stack's line-up, HSE06 edges for the channel, and dielectric-dependent PBE0 edges for the vibrating glass. The channel is two mirrored halves, whose backs are capped with hydrogen and face each other across a gap.", "check_against_measurements": {"summary": "Barriers for holes were compared with 18 photoemission values from three groups, mostly of simple oxides on GaN. A change of insulator within one group's values was 0.63 eV off, against 1.03 eV for predicting no change, but among the metal oxides alone it was hardly better than predicting no change. Barriers for electrons failed the same check (1.6 eV off, no better than no change), and oxynitrides, the interface's own dipole and the other properties are unchecked.", "properties": {"barrier for holes": {"bar": "missed, with an error in a change of 0.63 eV, where 0.5 was allowed and predicting no change gives 1.03", "least_change_taken_as_resolved": "0.65 eV"}}, "failed": {"barrier for electrons": "an error in a change of 1.63 eV, against a bar of 0.50 and 1.60 for predicting no change"}}, "known_limit": "Against 12 measured cases on GaN and SiC, ten of this method's conduction edges were within about 0.8 eV, as often high as low. MgO's was about 3 eV too low, and that of an oxide of Al and Ti 1.5 eV too high. So a change in the barrier for electrons between insulators was no better than predicting none. Where our DFT code holds a lanthanide's 4f shell in the core, it uses pslibrary's PAW files with an added f projector. That projector was set by agreement with VASP, so a repeat in VASP isn't wholly independent.", "caveats": ["The learned potential treated Er as Y. DFT has Er with its 4f shell in the core, so the edges leave out any 4f levels.", "By our own rule, a cell is partly crystallised if its cations' strongest Bragg peak is over half a perfect crystal's. Glassy ones have 0.15 to 0.4 of it, and some lie between.", "The hybrid's gaps of these glasses can miss those of real films by about 2 eV either way. Silica's is 9.9 eV against a measured 8.9 (Afanas'ev and Stesmans, 2000), and MgO's barriers on GaN are 2.3 eV for holes and 0.1 for electrons, against a measured 1.2 and 2.8 (Supardan and colleagues, 2019)."], "against_photoemission": "This very pair wasn't compared. In the check's TiO₂ on GaN, the insulator's conduction edge over the channel's valence edge is 0.53 eV above one group's measured value, and the barrier for holes is 0.34 eV above one group's measured value. This design may miss by another amount.", "quench_ps": 13.8, "partly_crystallised": false, "strongest_bragg_peak_of_the_cations": 0.235, "barriers_ev": {"electrons": 1.325, "holes": 0.885}, "r2scan_gap_at_one_k_point_ev": 2.307, "largest_force_left_ev_angstrom": 0.093, "structure_from_learned_potential": {"lattice_angstrom": [[9.567, 5.524, 0.0], [-9.567, 5.524, 0.0], [0.0, 0.0, 46.034]], "sites_fractional": [["Ga", 0.0047, 0.4963, 0.6116], ["Ga", 0.1709, 0.8338, 0.6075], ["Ga", 0.0037, 0.9971, 0.6092], ["Ga", 0.1759, 0.3297, 0.6103], ["Ga", 0.3326, 0.6595, 0.6106], ["Ga", 0.3387, 0.1646, 0.6085], ["Ga", 0.5046, 0.4976, 0.6089], ["Ga", 0.6689, 0.8303, 0.6075], ["Ga", 0.502, 0.9954, 0.6078], ["Ga", 0.6706, 0.3332, 0.6108], ["Ga", 0.8389, 0.6641, 0.6096], ["Ga", 0.835, 0.1626, 0.6089], ["N", 0.1681, 0.6629, 0.5961], ["N", 0.3376, 0.9997, 0.594], ["N", 0.1703, 0.1625, 0.5956], ["N", 0.3379, 0.497, 0.5951], ["N", 0.4994, 0.8264, 0.5954], ["N", 0.5049, 0.3318, 0.5953], ["N", 0.6716, 0.6642, 0.5954], ["N", 0.836, 0.9979, 0.5948], ["N", 0.6693, 0.1657, 0.596], ["N", 0.8394, 0.4969, 0.5959], ["N", 0.0016, 0.8312, 0.5951], ["N", 0.0058, 0.3299, 0.5971], ["Ga", 0.1666, 0.6655, 0.5535], ["Ga", 0.3338, 0.0003, 0.5524], ["Ga", 0.1671, 0.1664, 0.5532], ["Ga", 0.3337, 0.4997, 0.5532], ["Ga", 0.4992, 0.8319, 0.553], ["Ga", 0.5011, 0.3334, 0.5531], ["Ga", 0.6672, 0.6659, 0.553], ["Ga", 0.834, 0.0001, 0.5528], ["Ga", 0.6671, 0.1673, 0.5533], ["Ga", 0.8344, 0.4995, 0.5536], ["Ga", 0.9996, 0.8329, 0.553], ["Ga", 0.0011, 0.3334, 0.5539], ["N", 0.0, 0.5, 0.5392], ["N", 0.1667, 0.8333, 0.5392], ["N", 0.0, 0.0, 0.5392], ["N", 0.1667, 0.3333, 0.5392], ["N", 0.3333, 0.6667, 0.5392], ["N", 0.3333, 0.1667, 0.5392], ["N", 0.5, 0.5, 0.5392], ["N", 0.6667, 0.8333, 0.5392], ["N", 0.5, 0.0, 0.5392], ["N", 0.6667, 0.3333, 0.5392], ["N", 0.8333, 0.6667, 0.5392], ["N", 0.8333, 0.1667, 0.5392], ["Ga", 0.0, 0.5, 0.4967], ["Ga", 0.1667, 0.8333, 0.4967], ["Ga", 0.0, 0.0, 0.4967], ["Ga", 0.1667, 0.3333, 0.4967], ["Ga", 0.3333, 0.6667, 0.4967], ["Ga", 0.3333, 0.1667, 0.4967], ["Ga", 0.5, 0.5, 0.4967], ["Ga", 0.6667, 0.8333, 0.4967], ["Ga", 0.5, 0.0, 0.4967], ["Ga", 0.6667, 0.3333, 0.4967], ["Ga", 0.8333, 0.6667, 0.4967], ["Ga", 0.8333, 0.1667, 0.4967], ["N", 0.1667, 0.6667, 0.4828], ["N", 0.3333, 1.0, 0.4828], ["N", 0.1667, 0.1667, 0.4828], ["N", 0.3333, 0.5, 0.4828], ["N", 0.5, 0.8333, 0.4828], ["N", 0.5, 0.3333, 0.4828], ["N", 0.6667, 0.6667, 0.4828], ["N", 0.8333, 1.0, 0.4828], ["N", 0.6667, 0.1667, 0.4828], ["N", 0.8333, 0.5, 0.4828], ["N", 0.0, 0.8333, 0.4828], ["N", 1.0, 0.3333, 0.4828], ["Ga", 0.1667, 0.6667, 0.4402], ["Ga", 0.3333, 1.0, 0.4402], ["Ga", 0.1667, 0.1667, 0.4402], ["Ga", 0.3333, 0.5, 0.4402], ["Ga", 0.5, 0.8333, 0.4402], ["Ga", 0.5, 0.3333, 0.4402], ["Ga", 0.6667, 0.6667, 0.4402], ["Ga", 0.8333, 1.0, 0.4402], ["Ga", 0.6667, 0.1667, 0.4402], ["Ga", 0.8333, 0.5, 0.4402], ["Ga", 0.0, 0.8333, 0.4402], ["Ga", 1.0, 0.3333, 0.4402], ["N", 0.0, 0.5, 0.4263], ["N", 0.1667, 0.8333, 0.4263], ["N", 0.0, 0.0, 0.4263], ["N", 0.1667, 0.3333, 0.4263], ["N", 0.3333, 0.6667, 0.4263], ["N", 0.3333, 0.1667, 0.4263], ["N", 0.5, 0.5, 0.4263], ["N", 0.6667, 0.8333, 0.4263], ["N", 0.5, 0.0, 0.4263], ["N", 0.6667, 0.3333, 0.4263], ["N", 0.8333, 0.6667, 0.4263], ["N", 0.8333, 0.1667, 0.4263], ["Ga", 0.0, 0.5, 0.3838], ["Ga", 0.1667, 0.8333, 0.3838], ["Ga", 0.0, 0.0, 0.3838], ["Ga", 0.1667, 0.3333, 0.3838], ["Ga", 0.3333, 0.6667, 0.3838], ["Ga", 0.3333, 0.1667, 0.3838], ["Ga", 0.5, 0.5, 0.3838], ["Ga", 0.6667, 0.8333, 0.3838], ["Ga", 0.5, 0.0, 0.3838], ["Ga", 0.6667, 0.3333, 0.3838], ["Ga", 0.8333, 0.6667, 0.3838], ["Ga", 0.8333, 0.1667, 0.3838], ["N", 0.1667, 0.6667, 0.3699], ["N", 0.3333, 1.0, 0.3699], ["N", 0.1667, 0.1667, 0.3699], ["N", 0.3333, 0.5, 0.3699], ["N", 0.5, 0.8333, 0.3699], ["N", 0.5, 0.3333, 0.3699], ["N", 0.6667, 0.6667, 0.3699], ["N", 0.8333, 1.0, 0.3699], ["N", 0.6667, 0.1667, 0.3699], ["N", 0.8333, 0.5, 0.3699], ["N", 0.0, 0.8333, 0.3699], ["N", 1.0, 0.3333, 0.3699], ["H", 0.3333, 1.0, 0.3478], ["H", 0.1667, 0.1667, 0.3478], ["H", 0.3333, 0.5, 0.3478], ["H", 0.5, 0.8333, 0.3478], ["H", 0.6667, 0.6667, 0.3478], ["H", 0.6667, 0.1667, 0.3478], ["H", 0.8333, 0.5, 0.3478], ["H", 0.0, 0.8333, 0.3478], ["H", 1.0, 0.3333, 0.3478], ["Ga", 0.9941, 0.5054, 0.9997], ["Ga", 0.1674, 0.8389, 0.9997], ["Ga", 0.9978, 0.005, 0.9989], ["Ga", 0.1647, 0.3354, 0.0079], ["Ga", 0.3303, 0.6726, 0.9991], ["Ga", 0.3357, 0.174, 0.9999], ["Ga", 0.5005, 0.5054, 1.0], ["Ga", 0.6649, 0.8404, 0.9996], ["Ga", 0.4987, 0.0056, 0.0001], ["Ga", 0.6606, 0.3365, 0.0017], ["Ga", 0.8337, 0.6784, 0.9993], ["Ga", 0.8274, 0.1693, 0.999], ["N", 0.1629, 0.6688, 0.0137], ["N", 0.3333, 0.0069, 0.0139], ["N", 0.1657, 0.1689, 0.0145], ["N", 0.3321, 0.5048, 0.0135], ["N", 0.4963, 0.8363, 0.0138], ["N", 0.4967, 0.3402, 0.0153], ["N", 0.6638, 0.673, 0.0138], ["N", 0.8317, 0.0057, 0.0137], ["N", 0.6643, 0.1708, 0.0147], ["N", 0.8293, 0.5074, 0.0135], ["N", 0.0033, 0.8416, 0.0139], ["N", 0.9963, 0.3361, 0.0132], ["Ga", 0.1664, 0.6672, 0.056], ["Ga", 0.3336, 0.0008, 0.0562], ["Ga", 0.1666, 0.1645, 0.0571], ["Ga", 0.3356, 0.5027, 0.057], ["Ga", 0.5, 0.8341, 0.0561], ["Ga", 0.4996, 0.3341, 0.0569], ["Ga", 0.667, 0.6679, 0.0561], ["Ga", 0.8331, 0.0004, 0.056], ["Ga", 0.6659, 0.1666, 0.0566], ["Ga", 0.8329, 0.5016, 0.0561], ["Ga", 0.0007, 0.8342, 0.0561], ["Ga", 0.9972, 0.3332, 0.0569], ["N", 0.0, 0.5, 0.0703], ["N", 0.1667, 0.8333, 0.0703], ["N", 0.0, 0.0, 0.0703], ["N", 0.1667, 0.3333, 0.0703], ["N", 0.3333, 0.6667, 0.0703], ["N", 0.3333, 0.1667, 0.0703], ["N", 0.5, 0.5, 0.0703], ["N", 0.6667, 0.8333, 0.0703], ["N", 0.5, 0.0, 0.0703], ["N", 0.6667, 0.3333, 0.0703], ["N", 0.8333, 0.6667, 0.0703], ["N", 0.8333, 0.1667, 0.0703], ["Ga", 0.0, 0.5, 0.1128], ["Ga", 0.1667, 0.8333, 0.1128], ["Ga", 0.0, 0.0, 0.1128], ["Ga", 0.1667, 0.3333, 0.1128], ["Ga", 0.3333, 0.6667, 0.1128], ["Ga", 0.3333, 0.1667, 0.1128], ["Ga", 0.5, 0.5, 0.1128], ["Ga", 0.6667, 0.8333, 0.1128], ["Ga", 0.5, 0.0, 0.1128], ["Ga", 0.6667, 0.3333, 0.1128], ["Ga", 0.8333, 0.6667, 0.1128], ["Ga", 0.8333, 0.1667, 0.1128], ["N", 0.1667, 0.6667, 0.1267], ["N", 0.3333, 1.0, 0.1267], ["N", 0.1667, 0.1667, 0.1267], ["N", 0.3333, 0.5, 0.1267], ["N", 0.5, 0.8333, 0.1267], ["N", 0.5, 0.3333, 0.1267], ["N", 0.6667, 0.6667, 0.1267], ["N", 0.8333, 1.0, 0.1267], ["N", 0.6667, 0.1667, 0.1267], ["N", 0.8333, 0.5, 0.1267], ["N", 0.0, 0.8333, 0.1267], ["N", 1.0, 0.3333, 0.1267], ["Ga", 0.1667, 0.6667, 0.1693], ["Ga", 0.3333, 1.0, 0.1693], ["Ga", 0.1667, 0.1667, 0.1693], ["Ga", 0.3333, 0.5, 0.1693], ["Ga", 0.5, 0.8333, 0.1693], ["Ga", 0.5, 0.3333, 0.1693], ["Ga", 0.6667, 0.6667, 0.1693], ["Ga", 0.8333, 1.0, 0.1693], ["Ga", 0.6667, 0.1667, 0.1693], ["Ga", 0.8333, 0.5, 0.1693], ["Ga", 0.0, 0.8333, 0.1693], ["Ga", 1.0, 0.3333, 0.1693], ["N", 0.0, 0.5, 0.1832], ["N", 0.1667, 0.8333, 0.1832], ["N", 0.0, 0.0, 0.1832], ["N", 0.1667, 0.3333, 0.1832], ["N", 0.3333, 0.6667, 0.1832], ["N", 0.3333, 0.1667, 0.1832], ["N", 0.5, 0.5, 0.1832], ["N", 0.6667, 0.8333, 0.1832], ["N", 0.5, 0.0, 0.1832], ["N", 0.6667, 0.3333, 0.1832], ["N", 0.8333, 0.6667, 0.1832], ["N", 0.8333, 0.1667, 0.1832], ["Ga", 0.0, 0.5, 0.2257], ["Ga", 0.1667, 0.8333, 0.2257], ["Ga", 0.0, 0.0, 0.2257], ["Ga", 0.1667, 0.3333, 0.2257], ["Ga", 0.3333, 0.6667, 0.2257], ["Ga", 0.3333, 0.1667, 0.2257], ["Ga", 0.5, 0.5, 0.2257], ["Ga", 0.6667, 0.8333, 0.2257], ["Ga", 0.5, 0.0, 0.2257], ["Ga", 0.6667, 0.3333, 0.2257], ["Ga", 0.8333, 0.6667, 0.2257], ["Ga", 0.8333, 0.1667, 0.2257], ["N", 0.1667, 0.6667, 0.2396], ["N", 0.3333, 1.0, 0.2396], ["N", 0.1667, 0.1667, 0.2396], ["N", 0.3333, 0.5, 0.2396], ["N", 0.5, 0.8333, 0.2396], ["N", 0.5, 0.3333, 0.2396], ["N", 0.6667, 0.6667, 0.2396], ["N", 0.8333, 1.0, 0.2396], ["N", 0.6667, 0.1667, 0.2396], ["N", 0.8333, 0.5, 0.2396], ["N", 0.0, 0.8333, 0.2396], ["N", 1.0, 0.3333, 0.2396], ["H", 0.3333, 1.0, 0.2617], ["H", 0.1667, 0.1667, 0.2617], ["H", 0.3333, 0.5, 0.2617], ["H", 0.5, 0.8333, 0.2617], ["H", 0.6667, 0.6667, 0.2617], ["H", 0.6667, 0.1667, 0.2617], ["H", 0.8333, 0.5, 0.2617], ["H", 0.0, 0.8333, 0.2617], ["H", 1.0, 0.3333, 0.2617], ["O", 0.244, 0.875, 0.6981], ["O", 0.0343, 0.3082, 0.6929], ["O", 0.3417, 0.2059, 0.9608], ["O", 0.8063, 0.2943, 0.7292], ["O", 0.3359, 0.4646, 0.6956], ["O", 0.6228, 0.9633, 0.7505], ["O", 0.9664, 0.3902, 0.8994], ["O", 0.628, 0.3277, 0.9627], ["O", 0.1243, 0.0075, 0.7903], ["Ti", 0.612, 0.8324, 0.836], ["Er", 0.2976, 0.3865, 0.8741], ["O", 0.8461, 0.6492, 0.6495], ["Ti", 0.8949, 0.2398, 0.8121], ["O", 0.0002, 0.0366, 0.96], ["O", 0.9508, 0.1183, 0.8257], ["Er", 0.7227, 0.6076, 0.8772], ["O", 0.1425, 0.765, 0.7959], ["Er", 0.8881, 0.1615, 0.8809], ["Ti", 0.8331, 0.9882, 0.6647], ["O", 0.0197, 0.4873, 0.6524], ["O", 0.1747, 0.603, 0.7014], ["O", 0.3286, 0.8713, 0.8579], ["Er", 0.7922, 0.3659, 0.9308], ["Ti", 0.7782, 0.5528, 0.794], ["Er", 0.0678, 0.16, 0.7214], ["O", 0.3267, 0.6629, 0.9592], ["O", 0.0846, 0.9096, 0.846], ["O", 0.0696, 0.3848, 0.8025], ["O", 0.4613, 0.1619, 0.8372], ["Ti", 0.6753, 0.0287, 0.9356], ["O", 0.8061, 0.0067, 0.9159], ["Er", 0.5048, 0.6868, 0.9302], ["O", 0.8444, 0.9852, 0.7036], ["O", 0.9372, 0.149, 0.7612], ["Ti", 0.6946, 0.5153, 0.6726], ["O", 0.8834, 0.4832, 0.7789], ["O", 0.3674, 0.3169, 0.9108], ["O", 0.926, 0.6277, 0.8877], ["Er", 0.2183, 0.6227, 0.7979], ["O", 0.2017, 0.8493, 0.9604], ["O", 0.837, 0.5035, 0.6957], ["O", 0.2609, 0.1718, 0.7021], ["Er", 0.0487, 0.6893, 0.6786], ["O", 0.0012, 0.9143, 0.9117], ["O", 0.7036, 0.7263, 0.9127], ["Ti", 0.3043, 0.7648, 0.7214], ["O", 0.491, 0.879, 0.9115], ["O", 0.5032, 0.5117, 0.959], ["O", 0.3122, 0.5545, 0.9023], ["Er", 0.1411, 0.5355, 0.93], ["O", 0.5239, 0.4939, 0.6492], ["Er", 0.9148, 0.8988, 0.8176], ["O", 0.2999, 0.298, 0.8267], ["O", 0.4993, 0.9975, 0.9596], ["Ti", 0.1833, 0.4624, 0.6759], ["O", 0.2745, 0.9248, 0.7509], ["Ti", 0.365, 0.318, 0.6744], ["Ti", 0.3553, 0.0007, 0.6667], ["Er", 0.2599, 0.964, 0.8195], ["O", 0.6913, 0.355, 0.6506], ["O", 0.7197, 0.5287, 0.7462], ["O", 0.0267, 0.9374, 0.7369], ["O", 0.4774, 0.9757, 0.6472], ["Ti", 0.3511, 0.0885, 0.7258], ["O", 0.8465, 0.7394, 0.9619], ["Ti", 0.8572, 0.4942, 0.7386], ["O", 0.5241, 0.3836, 0.6966], ["O", 0.7422, 0.1887, 0.7888], ["O", 0.5758, 0.6746, 0.7527], ["O", 0.4432, 0.2179, 0.7512], ["Er", 0.1731, 0.1218, 0.9268], ["O", 0.457, 0.801, 0.7044], ["Er", 0.7944, 0.7731, 0.7347], ["O", 0.4772, 0.7022, 0.8629], ["Ti", 0.8494, 0.8628, 0.9359], ["O", 0.6946, 0.6616, 0.6949], ["O", 0.8105, 0.5514, 0.8325], ["O", 0.2165, 0.7299, 0.9076], ["O", 0.3381, 0.7052, 0.7575], ["O", 0.6453, 0.4257, 0.9116], ["Er", 0.5108, 0.6779, 0.6769], ["O", 0.2178, 0.3344, 0.6497], ["Er", 0.4731, 0.4264, 0.7434], ["O", 0.6881, 0.1603, 0.9067], ["Er", 0.8321, 0.3086, 0.6791], ["O", 0.3185, 0.0123, 0.9101], ["O", 0.0051, 0.6822, 0.7351], ["Er", 0.9609, 0.5011, 0.8583], ["O", 0.1805, 0.8548, 0.6468], ["Ti", 0.3266, 0.7116, 0.8742], ["O", 0.9845, 0.9982, 0.6492], ["O", 0.8748, 0.7432, 0.7818], ["Er", 0.1087, 0.836, 0.887], ["Er", 0.5177, 0.0618, 0.8741], ["O", 0.1034, 0.2164, 0.8908], ["O", 0.8198, 0.1396, 0.6497], ["Ti", 0.5025, 0.3639, 0.9392], ["Ti", 0.3417, 0.8945, 0.9349], ["O", 0.1875, 0.5886, 0.8496], ["O", 0.6669, 0.8628, 0.9593], ["O", 0.2431, 0.3124, 0.7524], ["O", 0.3566, 0.1663, 0.6491], ["Ti", 0.5417, 0.7989, 0.7717], ["O", 0.6562, 0.9963, 0.8533], ["O", 0.3212, 0.6203, 0.6498], ["O", 0.7005, 0.8695, 0.7981], ["O", 0.5767, 0.4409, 0.7953], ["O", 0.745, 0.7864, 0.8486], ["Ti", 0.7703, 0.1414, 0.7537], ["Ti", 0.48, 0.3348, 0.8275], ["O", 0.4453, 0.7563, 0.8087], ["O", 0.8465, 0.2845, 0.8458], ["O", 0.5207, 0.4428, 0.8585], ["O", 0.4726, 0.1021, 0.6984], ["Ti", 0.089, 0.8479, 0.7618], ["Er", 0.1448, 0.2241, 0.7916], ["O", 0.9743, 0.4885, 0.9603], ["O", 0.6767, 0.8372, 0.6481], ["O", 0.7924, 0.1768, 0.9598]]}, "structure_after_r2scan": {"lattice_angstrom": [[9.567, 5.524, 0.0], [-9.567, 5.524, 0.0], [0.0, 0.0, 46.034]], "sites_fractional": [["Ga", 0.005, 0.4969, 0.612], ["Ga", 0.1696, 0.833, 0.6079], ["Ga", 0.0026, 0.9975, 0.6095], ["Ga", 0.1756, 0.3302, 0.6107], ["Ga", 0.3335, 0.6597, 0.6112], ["Ga", 0.3379, 0.1644, 0.6085], ["Ga", 0.5046, 0.4977, 0.6092], ["Ga", 0.6686, 0.8307, 0.6082], ["Ga", 0.501, 0.9951, 0.6081], ["Ga", 0.671, 0.3329, 0.6112], ["Ga", 0.8387, 0.664, 0.6101], ["Ga", 0.8346, 0.1639, 0.6088], ["N", 0.169, 0.6631, 0.5965], ["N", 0.3364, 0.9991, 0.5942], ["N", 0.1698, 0.163, 0.5958], ["N", 0.3379, 0.497, 0.5954], ["N", 0.4995, 0.8268, 0.5957], ["N", 0.505, 0.3316, 0.5957], ["N", 0.6717, 0.6649, 0.5959], ["N", 0.8351, 0.9982, 0.5951], ["N", 0.6683, 0.1654, 0.596], ["N", 0.8395, 0.4971, 0.5962], ["N", 0.0009, 0.8314, 0.5954], ["N", 0.0062, 0.3308, 0.5972], ["Ga", 0.1668, 0.6655, 0.5538], ["Ga", 0.3336, 0.0002, 0.5525], ["Ga", 0.167, 0.1665, 0.5533], ["Ga", 0.3339, 0.4998, 0.5534], ["Ga", 0.4992, 0.8318, 0.5533], ["Ga", 0.5011, 0.3333, 0.5533], ["Ga", 0.6675, 0.6662, 0.5533], ["Ga", 0.8337, 0.9999, 0.553], ["Ga", 0.6668, 0.1672, 0.5534], ["Ga", 0.8345, 0.4996, 0.5538], ["Ga", 0.9995, 0.833, 0.5532], ["Ga", 0.0015, 0.3338, 0.554], ["N", 0.0, 0.5, 0.5392], ["N", 0.1667, 0.8333, 0.5392], ["N", 0.0, 0.0, 0.5392], ["N", 0.1667, 0.3333, 0.5392], ["N", 0.3333, 0.6667, 0.5392], ["N", 0.3333, 0.1667, 0.5392], ["N", 0.5, 0.5, 0.5392], ["N", 0.6667, 0.8333, 0.5392], ["N", 0.5, 0.0, 0.5392], ["N", 0.6667, 0.3333, 0.5392], ["N", 0.8333, 0.6667, 0.5392], ["N", 0.8333, 0.1667, 0.5392], ["Ga", 0.0, 0.5, 0.4967], ["Ga", 0.1667, 0.8333, 0.4967], ["Ga", 0.0, 0.0, 0.4967], ["Ga", 0.1667, 0.3333, 0.4967], ["Ga", 0.3333, 0.6667, 0.4967], ["Ga", 0.3333, 0.1667, 0.4967], ["Ga", 0.5, 0.5, 0.4967], ["Ga", 0.6667, 0.8333, 0.4967], ["Ga", 0.5, 0.0, 0.4967], ["Ga", 0.6667, 0.3333, 0.4967], ["Ga", 0.8333, 0.6667, 0.4967], ["Ga", 0.8333, 0.1667, 0.4967], ["N", 0.1667, 0.6667, 0.4828], ["N", 0.3333, 1.0, 0.4828], ["N", 0.1667, 0.1667, 0.4828], ["N", 0.3333, 0.5, 0.4828], ["N", 0.5, 0.8333, 0.4828], ["N", 0.5, 0.3333, 0.4828], ["N", 0.6667, 0.6667, 0.4828], ["N", 0.8333, 1.0, 0.4828], ["N", 0.6667, 0.1667, 0.4828], ["N", 0.8333, 0.5, 0.4828], ["N", 0.0, 0.8333, 0.4828], ["N", 1.0, 0.3333, 0.4828], ["Ga", 0.1667, 0.6667, 0.4402], ["Ga", 0.3333, 1.0, 0.4402], ["Ga", 0.1667, 0.1667, 0.4402], ["Ga", 0.3333, 0.5, 0.4402], ["Ga", 0.5, 0.8333, 0.4402], ["Ga", 0.5, 0.3333, 0.4402], ["Ga", 0.6667, 0.6667, 0.4402], ["Ga", 0.8333, 1.0, 0.4402], ["Ga", 0.6667, 0.1667, 0.4402], ["Ga", 0.8333, 0.5, 0.4402], ["Ga", 0.0, 0.8333, 0.4402], ["Ga", 1.0, 0.3333, 0.4402], ["N", 0.0, 0.5, 0.4263], ["N", 0.1667, 0.8333, 0.4263], ["N", 0.0, 0.0, 0.4263], ["N", 0.1667, 0.3333, 0.4263], ["N", 0.3333, 0.6667, 0.4263], ["N", 0.3333, 0.1667, 0.4263], ["N", 0.5, 0.5, 0.4263], ["N", 0.6667, 0.8333, 0.4263], ["N", 0.5, 0.0, 0.4263], ["N", 0.6667, 0.3333, 0.4263], ["N", 0.8333, 0.6667, 0.4263], ["N", 0.8333, 0.1667, 0.4263], ["Ga", 0.0, 0.5, 0.3838], ["Ga", 0.1667, 0.8333, 0.3838], ["Ga", 0.0, 0.0, 0.3838], ["Ga", 0.1667, 0.3333, 0.3838], ["Ga", 0.3333, 0.6667, 0.3838], ["Ga", 0.3333, 0.1667, 0.3838], ["Ga", 0.5, 0.5, 0.3838], ["Ga", 0.6667, 0.8333, 0.3838], ["Ga", 0.5, 0.0, 0.3838], ["Ga", 0.6667, 0.3333, 0.3838], ["Ga", 0.8333, 0.6667, 0.3838], ["Ga", 0.8333, 0.1667, 0.3838], ["N", 0.1667, 0.6667, 0.3699], ["N", 0.3333, 1.0, 0.3699], ["N", 0.1667, 0.1667, 0.3699], ["N", 0.3333, 0.5, 0.3699], ["N", 0.5, 0.8333, 0.3699], ["N", 0.5, 0.3333, 0.3699], ["N", 0.6667, 0.6667, 0.3699], ["N", 0.8333, 1.0, 0.3699], ["N", 0.6667, 0.1667, 0.3699], ["N", 0.8333, 0.5, 0.3699], ["N", 0.0, 0.8333, 0.3699], ["N", 1.0, 0.3333, 0.3699], ["H", 0.3333, 1.0, 0.3478], ["H", 0.1667, 0.1667, 0.3478], ["H", 0.3333, 0.5, 0.3478], ["H", 0.5, 0.8333, 0.3478], ["H", 0.6667, 0.6667, 0.3478], ["H", 0.6667, 0.1667, 0.3478], ["H", 0.8333, 0.5, 0.3478], ["H", 0.0, 0.8333, 0.3478], ["H", 1.0, 0.3333, 0.3478], ["Ga", 0.9929, 0.5027, 0.999], ["Ga", 0.1664, 0.8367, 0.9996], ["Ga", 0.9972, 0.0033, 0.9981], ["Ga", 0.164, 0.3336, 0.0076], ["Ga", 0.3288, 0.6697, 0.9985], ["Ga", 0.3343, 0.172, 0.9996], ["Ga", 0.4999, 0.5036, 0.9994], ["Ga", 0.6632, 0.8374, 0.9989], ["Ga", 0.4975, 0.0035, 0.9997], ["Ga", 0.6595, 0.3342, 0.0015], ["Ga", 0.8329, 0.6766, 0.9989], ["Ga", 0.8257, 0.1668, 0.9986], ["N", 0.162, 0.6664, 0.0134], ["N", 0.3327, 0.0048, 0.0137], ["N", 0.1646, 0.167, 0.0143], ["N", 0.3319, 0.5033, 0.0134], ["N", 0.4954, 0.8344, 0.0134], ["N", 0.4958, 0.3386, 0.0151], ["N", 0.6631, 0.6711, 0.0135], ["N", 0.8304, 0.0032, 0.0131], ["N", 0.6632, 0.1687, 0.0145], ["N", 0.8287, 0.5056, 0.0132], ["N", 0.0023, 0.84, 0.0136], ["N", 0.9949, 0.3338, 0.0131], ["Ga", 0.1663, 0.6669, 0.0558], ["Ga", 0.3336, 0.0005, 0.056], ["Ga", 0.1664, 0.1642, 0.0569], ["Ga", 0.3356, 0.5026, 0.0567], ["Ga", 0.4998, 0.8338, 0.0558], ["Ga", 0.4993, 0.334, 0.0567], ["Ga", 0.6667, 0.6676, 0.0558], ["Ga", 0.8329, 0.0002, 0.0556], ["Ga", 0.6657, 0.1663, 0.0564], ["Ga", 0.8326, 0.5015, 0.0558], ["Ga", 0.0006, 0.8342, 0.0558], ["Ga", 0.9969, 0.3331, 0.0567], ["N", 0.0, 0.5, 0.0703], ["N", 0.1667, 0.8333, 0.0703], ["N", 0.0, 0.0, 0.0703], ["N", 0.1667, 0.3333, 0.0703], ["N", 0.3333, 0.6667, 0.0703], ["N", 0.3333, 0.1667, 0.0703], ["N", 0.5, 0.5, 0.0703], ["N", 0.6667, 0.8333, 0.0703], ["N", 0.5, 0.0, 0.0703], ["N", 0.6667, 0.3333, 0.0703], ["N", 0.8333, 0.6667, 0.0703], ["N", 0.8333, 0.1667, 0.0703], ["Ga", 0.0, 0.5, 0.1128], ["Ga", 0.1667, 0.8333, 0.1128], ["Ga", 0.0, 0.0, 0.1128], ["Ga", 0.1667, 0.3333, 0.1128], ["Ga", 0.3333, 0.6667, 0.1128], ["Ga", 0.3333, 0.1667, 0.1128], ["Ga", 0.5, 0.5, 0.1128], ["Ga", 0.6667, 0.8333, 0.1128], ["Ga", 0.5, 0.0, 0.1128], ["Ga", 0.6667, 0.3333, 0.1128], ["Ga", 0.8333, 0.6667, 0.1128], ["Ga", 0.8333, 0.1667, 0.1128], ["N", 0.1667, 0.6667, 0.1267], ["N", 0.3333, 1.0, 0.1267], ["N", 0.1667, 0.1667, 0.1267], ["N", 0.3333, 0.5, 0.1267], ["N", 0.5, 0.8333, 0.1267], ["N", 0.5, 0.3333, 0.1267], ["N", 0.6667, 0.6667, 0.1267], ["N", 0.8333, 1.0, 0.1267], ["N", 0.6667, 0.1667, 0.1267], ["N", 0.8333, 0.5, 0.1267], ["N", 0.0, 0.8333, 0.1267], ["N", 1.0, 0.3333, 0.1267], ["Ga", 0.1667, 0.6667, 0.1693], ["Ga", 0.3333, 1.0, 0.1693], ["Ga", 0.1667, 0.1667, 0.1693], ["Ga", 0.3333, 0.5, 0.1693], ["Ga", 0.5, 0.8333, 0.1693], ["Ga", 0.5, 0.3333, 0.1693], ["Ga", 0.6667, 0.6667, 0.1693], ["Ga", 0.8333, 1.0, 0.1693], ["Ga", 0.6667, 0.1667, 0.1693], ["Ga", 0.8333, 0.5, 0.1693], ["Ga", 0.0, 0.8333, 0.1693], ["Ga", 1.0, 0.3333, 0.1693], ["N", 0.0, 0.5, 0.1832], ["N", 0.1667, 0.8333, 0.1832], ["N", 0.0, 0.0, 0.1832], ["N", 0.1667, 0.3333, 0.1832], ["N", 0.3333, 0.6667, 0.1832], ["N", 0.3333, 0.1667, 0.1832], ["N", 0.5, 0.5, 0.1832], ["N", 0.6667, 0.8333, 0.1832], ["N", 0.5, 0.0, 0.1832], ["N", 0.6667, 0.3333, 0.1832], ["N", 0.8333, 0.6667, 0.1832], ["N", 0.8333, 0.1667, 0.1832], ["Ga", 0.0, 0.5, 0.2257], ["Ga", 0.1667, 0.8333, 0.2257], ["Ga", 0.0, 0.0, 0.2257], ["Ga", 0.1667, 0.3333, 0.2257], ["Ga", 0.3333, 0.6667, 0.2257], ["Ga", 0.3333, 0.1667, 0.2257], ["Ga", 0.5, 0.5, 0.2257], ["Ga", 0.6667, 0.8333, 0.2257], ["Ga", 0.5, 0.0, 0.2257], ["Ga", 0.6667, 0.3333, 0.2257], ["Ga", 0.8333, 0.6667, 0.2257], ["Ga", 0.8333, 0.1667, 0.2257], ["N", 0.1667, 0.6667, 0.2396], ["N", 0.3333, 1.0, 0.2396], ["N", 0.1667, 0.1667, 0.2396], ["N", 0.3333, 0.5, 0.2396], ["N", 0.5, 0.8333, 0.2396], ["N", 0.5, 0.3333, 0.2396], ["N", 0.6667, 0.6667, 0.2396], ["N", 0.8333, 1.0, 0.2396], ["N", 0.6667, 0.1667, 0.2396], ["N", 0.8333, 0.5, 0.2396], ["N", 0.0, 0.8333, 0.2396], ["N", 1.0, 0.3333, 0.2396], ["H", 0.3333, 1.0, 0.2617], ["H", 0.1667, 0.1667, 0.2617], ["H", 0.3333, 0.5, 0.2617], ["H", 0.5, 0.8333, 0.2617], ["H", 0.6667, 0.6667, 0.2617], ["H", 0.6667, 0.1667, 0.2617], ["H", 0.8333, 0.5, 0.2617], ["H", 0.0, 0.8333, 0.2617], ["H", 1.0, 0.3333, 0.2617], ["O", 0.2368, 0.8671, 0.6984], ["O", 0.0393, 0.3138, 0.694], ["O", 0.3378, 0.2014, 0.9606], ["O", 0.8025, 0.2902, 0.7289], ["O", 0.3414, 0.4678, 0.6967], ["O", 0.6205, 0.957, 0.7518], ["O", 0.9628, 0.3814, 0.8999], ["O", 0.6269, 0.3225, 0.9626], ["O", 0.1183, 0.0026, 0.7924], ["Ti", 0.6047, 0.8164, 0.8362], ["Er", 0.2972, 0.3783, 0.875], ["O", 0.8457, 0.6478, 0.6501], ["Ti", 0.8953, 0.2333, 0.8117], ["O", 0.0017, 0.0326, 0.9591], ["O", 0.9494, 0.1099, 0.8251], ["Er", 0.721, 0.5975, 0.8775], ["O", 0.1456, 0.7655, 0.7961], ["Er", 0.8911, 0.1604, 0.8817], ["Ti", 0.8323, 0.9951, 0.6648], ["O", 0.0204, 0.4896, 0.6531], ["O", 0.1713, 0.6021, 0.7022], ["O", 0.322, 0.8633, 0.8583], ["Er", 0.7876, 0.3545, 0.931], ["Ti", 0.7741, 0.5417, 0.7959], ["Er", 0.0608, 0.1591, 0.7228], ["O", 0.3225, 0.6541, 0.9586], ["O", 0.0737, 0.8959, 0.847], ["O", 0.071, 0.3802, 0.8033], ["O", 0.452, 0.1492, 0.8388], ["Ti", 0.6707, 0.0205, 0.9349], ["O", 0.8039, 0.0008, 0.9153], ["Er", 0.5002, 0.6803, 0.9293], ["O", 0.8474, 0.0079, 0.7031], ["O", 0.9365, 0.1517, 0.7626], ["Ti", 0.694, 0.5107, 0.6728], ["O", 0.885, 0.4819, 0.7787], ["O", 0.3647, 0.3088, 0.9109], ["O", 0.9237, 0.6193, 0.8879], ["Er", 0.2148, 0.6186, 0.7978], ["O", 0.1985, 0.8437, 0.9603], ["O", 0.8366, 0.5004, 0.696], ["O", 0.2535, 0.1738, 0.7027], ["Er", 0.0453, 0.6853, 0.6791], ["O", 0.0003, 0.9068, 0.9116], ["O", 0.6985, 0.7173, 0.9122], ["Ti", 0.3059, 0.7646, 0.721], ["O", 0.4881, 0.8719, 0.9116], ["O", 0.5017, 0.5091, 0.9583], ["O", 0.3056, 0.544, 0.9024], ["Er", 0.1374, 0.5298, 0.9295], ["O", 0.5241, 0.4942, 0.6496], ["Er", 0.9084, 0.8913, 0.8185], ["O", 0.2957, 0.2917, 0.8278], ["O", 0.4958, 0.9916, 0.9594], ["Ti", 0.1881, 0.4659, 0.6771], ["O", 0.2651, 0.929, 0.7508], ["Ti", 0.3609, 0.3139, 0.6741], ["Ti", 0.3482, 0.9949, 0.6668], ["Er", 0.2501, 0.9556, 0.8213], ["O", 0.6934, 0.3529, 0.6511], ["O", 0.7064, 0.5143, 0.7475], ["O", 0.0123, 0.9379, 0.7395], ["O", 0.4737, 0.9753, 0.6474], ["Ti", 0.3452, 0.0914, 0.7259], ["O", 0.8444, 0.7342, 0.9615], ["Ti", 0.8468, 0.4857, 0.7392], ["O", 0.5203, 0.3772, 0.6961], ["O", 0.7409, 0.1873, 0.7888], ["O", 0.5724, 0.6654, 0.7526], ["O", 0.4409, 0.2233, 0.7504], ["Er", 0.1726, 0.1128, 0.9262], ["O", 0.4565, 0.7966, 0.7038], ["Er", 0.7935, 0.7474, 0.7369], ["O", 0.4678, 0.688, 0.8633], ["Ti", 0.8459, 0.8553, 0.9349], ["O", 0.6918, 0.6552, 0.696], ["O", 0.8073, 0.5344, 0.8341], ["O", 0.2119, 0.7217, 0.9076], ["O", 0.3351, 0.7067, 0.7579], ["O", 0.6463, 0.4203, 0.912], ["Er", 0.5156, 0.6762, 0.6772], ["O", 0.218, 0.3358, 0.6503], ["Er", 0.4599, 0.4236, 0.7403], ["O", 0.6836, 0.1527, 0.9063], ["Er", 0.8404, 0.3125, 0.6795], ["O", 0.3115, 0.0031, 0.91], ["O", 0.9812, 0.6852, 0.735], ["Er", 0.9554, 0.4892, 0.8589], ["O", 0.1754, 0.8488, 0.6472], ["Ti", 0.3182, 0.7013, 0.8737], ["O", 0.9825, 0.0008, 0.6493], ["O", 0.8657, 0.7322, 0.7845], ["Er", 0.1024, 0.8247, 0.8874], ["Er", 0.5142, 0.0483, 0.8736], ["O", 0.1021, 0.2098, 0.8914], ["O", 0.8215, 0.1473, 0.6494], ["Ti", 0.5013, 0.3593, 0.9391], ["Ti", 0.3372, 0.8874, 0.9347], ["O", 0.1776, 0.5843, 0.8492], ["O", 0.6609, 0.8536, 0.9585], ["O", 0.2375, 0.3082, 0.7533], ["O", 0.3515, 0.1632, 0.6493], ["Ti", 0.539, 0.7898, 0.7719], ["O", 0.6461, 0.9806, 0.8531], ["O", 0.3265, 0.6221, 0.6505], ["O", 0.6954, 0.8592, 0.799], ["O", 0.5762, 0.4302, 0.7979], ["O", 0.7388, 0.7711, 0.8487], ["Ti", 0.7675, 0.1368, 0.7538], ["Ti", 0.4753, 0.3251, 0.8291], ["O", 0.4386, 0.7376, 0.8087], ["O", 0.8475, 0.2743, 0.8463], ["O", 0.5173, 0.4342, 0.8602], ["O", 0.4629, 0.0959, 0.6986], ["Ti", 0.0846, 0.8507, 0.7628], ["Er", 0.1438, 0.2194, 0.7928], ["O", 0.971, 0.4794, 0.9597], ["O", 0.674, 0.8388, 0.649], ["O", 0.7877, 0.1692, 0.9593]]}, "definitions": "The barrier for holes is the channel's valence edge less the insulator's, and that for electrons is the insulator's conduction edge less the channel's. By our own rule, the glass's valence edge passes over one filled level for every 20 anions, which in oxides usually puts it 0.2 to 0.7 eV under the highest, and with nitrogen can put it further. Its conduction edge passes over up to as many empty levels that are spread over fewer than ten atoms.", "run_times": ["r²SCAN and HSE06 on the channel's crystal in our DFT code (4 atoms): 11 s on 16 vCPUs (Intel Xeon).", "melt, quench and vibrations of the glass with PET-MAD, 6 runs (99 atoms): 1,523 to 1,860 s each on 4 vCPUs (AMD EPYC).", "r²SCAN relaxation of the glass in our DFT code, 6 runs (99 atoms): 269 to 565 s each on 16 vCPUs (Intel Xeon).", "levels of the glass in our DFT code, once with HSE06 and twice with dielectric-dependent PBE0, 6 runs (99 atoms): 310 to 851 s each on 16 vCPUs (Intel Xeon).", "melt and quench of the insulator on the channel with PET-MAD, 10 runs (287 atoms): 720 to 1,606 s each on 16 vCPUs (AMD EPYC, Intel Xeon).", "r²SCAN relaxation of the stack in our DFT code, 10 runs (377 atoms): 509 to 1,516 s each on 16 vCPUs (AMD EPYC, Intel Xeon)."]}